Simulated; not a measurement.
{"formula": "InGa7N8", "space_group": "Cm", "property": "point defect", "of": {"defect": "N vacancy", "site": ["N", "2a", 0.69, 0, 0.0039]}, "method": {"name": "r²SCAN supercell at one k-point, searched from several starting structures in PBEsol, corrected for its size, and set against HSE06's band edges", "program": "VASP 6.6.1, with our DFT code for the band edges and the permittivity, and pydefect 0.10.1 for the correction", "known_error": "Seven anion vacancies' levels were 0.6 eV from measured ones on average; formation energies were 0.5 eV off for Schottky and Frenkel pairs, nearly all in halides, and a like calculation of neutral oxygen vacancies was 0.8 eV off."}, "notes": ["The remaining notes are on the crystal's structure and ground state.", "The gap in r²SCAN is typically 20 to 30% too narrow, by our tests."], "caution": "Some of these results are doubtful; see the notes after them.", "values": {"host_band_gap_eV": 2.69, "stable_charges": [3, 1, 0], "further_charges_may_be_stable": true, "transition_levels": [{"charges": "+3/+1", "above_valence_band_eV": 0.61, "below_conduction_band_eV": 2.08}, {"charges": "+1/0", "above_valence_band_eV": 2.67, "below_conduction_band_eV": 0.02, "kind": "shallow donor"}], "formation_energy_with_fermi_level_at_valence_band_top_eV": {"+3": -0.12, "+2": 0.5, "+1": 1.11, "0": 3.78}, "formation_energy_with_fermi_level_in_mid_gap_eV": 2.45, "growth_for_these_energies": {"chemical_potentials_from_elements_at_0_K_eV": {"N": -0.2}, "in_equilibrium_with": ["the phases into which the crystal would decompose, in its place", "elemental In", "solid GaN from the Materials Project"]}, "capture_of_a_carrier": {"charge_before": 3, "captures": "electron", "zero_phonon_line_eV": 2.07, "relaxation_energy_eV": 0.76, "mean_phonon_energy_meV": 37, "huang_rhys_factor": 20.8, "classical_barrier_to_nonradiative_capture_eV": 0.56, "emission_peak_if_radiative_eV": 1.3, "emission_width_at_300_K_eV": 0.5}}, "structure": {"cell": {"a": 10.509, "b": 6.455, "c": 7.669, "beta": 133.15}, "sites": [["In", "2a", 0, 0, 0], ["Ga", "2a", 0.0865, 0, 0.6668], ["Ga", "2a", 0.501, 0, 0.0054], ["Ga", "2a", 0.578, 0, 0.6665], ["Ga", "4b", 0.2498, 0.2524, 0.5026], ["Ga", "4b", 0.3363, 0.2496, 0.1729], ["N", "2a", 0.2018, 0, 0.0009], ["N", "2a", 0.2747, 0, 0.6686], ["N", "2a", 0.69, 0, 0.0039], ["N", "2a", 0.7544, 0, 0.6489], ["N", "4b", 0.0246, 0.2636, 0.1807], ["N", "4b", 0.4376, 0.2522, 0.5038]], "relaxed_in": "r²SCAN", "starting_structure": "an ordered model of a disordered alloy, made by putting other elements into a structure from the Materials Project or the Crystallography Open Database and relaxing it with the learned potential PET-OMat"}, "ground_state": {"method": "r²SCAN", "program": "our DFT code", "energy_above_hull_meV_per_atom": 30, "magnetic_order": "none"}, "notes_on_the_results": {"notes": ["Charges from +3 to −3 were calculated, in a supercell of 64 atoms whose images lie 10.0 Å apart. There, at one mean-value k-point, away from Γ, VASP relaxed 21 defect structures with PBEsol, and then, with r²SCAN, the best at each charge that the defect held. A relaxation stops, often at its first step in the second functional, once it is predicted to gain under 4 meV more in the first or 8 meV in the second, and that gain is counted. One that runs out of steps may have up to 50 meV left. The size correction (after Kumagai and Oba) uses a static permittivity of 10.0 to 11.0 by axis. Of three sites it is on the one that is lowest at a charge of +3, by 0.28 and 0.32 eV in PBEsol. Its other charges were started only there, and on another site its levels may differ. Of the six sites that N has, only three were calculated.", "Aligned by the mean electrostatic potential, HSE06's valence-band top lies 0.55 eV below r²SCAN's, and its conduction-band bottom 0.28 eV above r²SCAN's, whose gap is 1.87 eV with the supercell's settings. Unless it is said below, a deep level stays put while those edges move, so its depth changes by that edge's shift.", "The level (+3/+1) takes more than one electron at once, but there the charge +2 lies 0.01 eV higher, so near that a negative U isn't shown. The level (+1/0) is shallow: no deeper state of its electron was found by a search that began in PBEsol, and a hydrogen-like model with a calculated band mass of 0.17 free-electron masses binds it by roughly 0.022 eV.", "At a charge of +3, its 4 nearest Ga (at first 1.98 Å away) move about 0.5 Å outwards. At a charge of +1, its 4 nearest Ga (at first 1.98 Å away) move about 0.1 Å outwards.", "By these energies the crystal can't form from N₂ at 1000 K and 1 bar (−1.03 eV for N), so, of the growths that its competing phases allow, the one that needs the least of that gas is taken, whether or not it is the best. These energies put the crystal 30 meV per atom above its competing phases of other formulas, which is within the functional's error, so it is taken as level with them, which narrows the chemical potentials' range or fixes them.", "At a charge of +3 the defect can capture an electron from the conduction-band bottom, which frees 2.07 eV. The atoms then move, by 3.5 amu^½ Å in mass-weighted distance, and give 0.76 eV to phonons, so the emission peaks at 1.30 eV. Of that relaxation, 0.12 eV is the correction for the cell's size, mostly for the ions' polarisation beyond it. The motion and its forces are only those within the cell. By the forces that set off that motion, the phonons' mean energy is 37 meV, and so the Huang–Rhys factor is 21. That makes the band 0.39 eV wide at half its height in the cold, and 0.50 eV at 300 K. The two states' parabolas cross 0.56 eV up, which is the classical barrier to capture without light. Any error in HSE06's gap passes into these energies. This capture is at the level (+3/+2), 0.63 eV above the valence-band top and 2.07 eV below the conduction-band bottom. That isn't among the levels above, since the state at a charge of +2 misses being stable by 0.01 eV where it comes nearest. In that state, with one unpaired electron and 52% of the atoms' spin on three Ga and three N, its 4 nearest Ga (at first 1.98 Å away) move by 0.2 to 0.5 Å outwards. Stiff modes rule the phonons' mean energy, so the Huang–Rhys factor is a lower bound. In our tests in GaN, this method's emission peaks were 0.15 to 0.9 eV too low.", "No search was made for a distortion that traps its electron on the host's atoms, and one so light is taken to stay free.", "With the Fermi level at the valence-band top, the formation energy is 6.89 eV at a charge of −1, 11.04 eV at −2 and 14.83 eV at −3. By these runs those charges are never stable, and in a larger cell the defect may not keep them.", "With the Fermi level less than 0.04 eV above the valence-band top its energy is below zero, so it would form until it had pushed the Fermi level back.", "HSE06 often makes so wide a gap too narrow, by a few tenths of an eV or, in the widest, by over 2 eV, so levels may lie further from one edge or both than is given, and one just inside the true gap may be missed. The edges' error also passes into the formation energies of charged states, and of those with a shallow or localised carrier."]}, "run_times": {"this_property": ["Our DFT code, r²SCAN single point (16 atoms, 45 k-points): 10 s on 4 vCPUs (AMD EPYC).", "Our DFT code, HSE06 single point (16 atoms, 45 k-points): 62 s on 16 vCPUs (AMD EPYC).", "Our DFT code, r²SCAN single point with band energies (16 atoms, 100 k-points, bands at 4 k-points): 15 s on 4 vCPUs (AMD EPYC).", "Our DFT code, r²SCAN DFPT Γ-point phonons, permittivity and Born charges with their ground state (16 atoms, 96 k-points, 336-point k-mesh for the density and further k-points of its own for the field's response): 2.1 min on 16 vCPUs (AMD EPYC).", "pydefect, finite-size charge corrections, 26 runs: 2 s each on 4 vCPUs, summing to 52 s.", "Its runs, timed or not, include those on the perfect crystal, and any on an element, but not those behind its hull of competing phases."]}}